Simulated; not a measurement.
{"formula": "Hg2Ge2AsP3", "space_group": "C2", "property": "a calculation that gave no result", "of": {"calculation": "the study of a defect in DD-RSH-CAM", "settings": {"put": "vacancy", "on": "P"}}, "method": {"name": "the study of a defect in DD-RSH-CAM, for the crystal as relaxed in r²SCAN", "program": "dft"}, "notes": ["The remaining notes are on the crystal's structure and ground state.", "The ground state's two gaps alone don't show whether spin–orbit coupling has inverted the bands."], "caution": "The crystal's structure or ground state is in some doubt; see the notes after the results.", "structure": {"cell": {"a": 12.421, "b": 5.773, "c": 5.803, "beta": 117.37}, "sites": [["Hg", "4c", 0.1303, 0, 0.8684], ["Ge", "4c", 0.1263, 0.4854, 0.38], ["As", "2a", 0, 0.7164, 0], ["P", "2b", 0, 0.2701, 0.5], ["P", "4c", 0.2494, 0.2365, 0.282]], "relaxed_in": "r²SCAN", "starting_structure": "a calculated one from the Open Quantum Materials Database"}, "ground_state": {"method": "r²SCAN", "program": "dft", "energy_above_hull_meV_per_atom": 22, "magnetic_order": "none"}, "notes_on_the_results": {"notes": ["In r²SCAN the crystal has almost no gap, so it has no permittivity from which to take a share of exact exchange.", "The remaining notes are on the crystal's structure and ground state.", "In r²SCAN, a gap as narrow as this crystal's is often half the real one, or less."]}}